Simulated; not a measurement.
{"formula": "Sc3MgIr4", "space_group": "R-3m", "property": "optical response and colour of a metal", "method": {"name": "r²SCAN", "program": "dft", "known_error": "In our tests on 21 metals, its reflectance near 633 nm missed the measured one by 4 percentage points in the median, but by 19 to 28 in copper, TiN and AuAl₂, and in an earlier test by 38 in VN."}, "notes": ["The spectrum is that of independent particles, without local fields or spin–orbit coupling. The free electrons' damping isn't calculated, but taken as 0.1 eV. The transitions between bands are smeared by 0.1 eV, and their lifetimes, which would smooth peaks and dips, are left out.", "A reflectance is a flat surface's at normal incidence, and the colour is that of its mirror reflection in daylight. They and ε are means over polarisations. The film is free-standing and has that mean ε, and the sunlight is AM1.5G. The sphere is far smaller than the wavelength, and a value for a range is a mean over photon energy. The dip is the lowest clear local minimum from 390 to 750 nm, and its place is only rough.", "The lowest plasmon is taken as the first energy at which ε₁ rises through zero with an ε₂ under 2, or under 5 if that zero is sharp. The strongest peak of energy loss can lie far higher. Over 8 eV ε₁ often grazes zero, so the plasmon can be many eV wide, and another zero could have counted. Its energy hasn't been tested against measurement."], "structure": {"cell": {"a": 4.502, "c": 22.006}, "sites": [["Sc", "3a", 0, 0, 0], ["Sc", "6c", 0, 0, 0.2471], ["Mg", "3b", 0, 0, 0.5], ["Ir", "6c", 0, 0, 0.1243], ["Ir", "6c", 0, 0, 0.3746]], "relaxed_in": "r²SCAN", "starting_structure": "a calculated one from the Alexandria database"}, "values": {"unscreened_plasma_energy_of_free_electrons_eV": 6.03, "polarisation_of_plasmon_and_onset": "none, as they are those of the mean ε", "lowest_plasmon_eV": 12.72, "interband_onset_eV": null, "reflectance_percent": {"450 nm": 36, "550 nm": 55, "633 nm": 62, "650 nm": 63}, "permittivity_at_633_nm": {"ε1": -8.2, "ε2": 14}, "dip_in_reflectance": {"wavelength_nm": 400, "reflectance_percent": 32}, "interband_ε2": {"0.5 eV": 44, "0.75 eV": 15, "1 eV": 33, "1.25 eV": 31, "1.5 eV": 24, "2 eV": 13, "3 eV": 7.6, "5 eV": 17}, "plasmonic_quality_−ε1/ε2_at_633_nm": 0.57, "colour_CIELAB": {"L*": 79, "a*": 0, "b*": 19, "C*": 19}, "sunlight_absorbed_by_an_opaque_piece_percent": 38, "daylight_through_a_10_nm_film_percent": 36, "width_of_hyperbolic_range_eV": 0.0, "absorption_of_a_small_sphere_in_water_um2_per_um3": {"400 to 700 nm": 23, "700 to 1350 nm": 4.8}, "mean_interband_ε2_from_800_to_2500_nm": 27}, "ground_state": {"method": "r²SCAN", "program": "dft", "energy_above_hull_meV_per_atom": 0, "magnetic_order": "none"}, "notes_on_the_results": {"notes": ["The free electrons' plasma energy is 6.03 eV (6.0 across c and 6.1 along c). The mean ε₁ first rises through zero at 2.67 eV, but with an ε₂ of 8.0 that is too damped to count as a plasmon. The lowest zero that is sharp, or has little loss, is the plasmon at 12.72 eV.", "Up to 8 eV, the mean ε₂ of the transitions between bands has local peaks of 36 at 1.1 eV and 17 at 4.8 eV. It is already over 1 at 0.3 eV, the lowest energy that is looked at, so no onset is given. A clear window, in which it stays under 1 just above the plasmon, is looked for only where the plasmon lies under 5 eV.", "Between 0.5 and 5 eV, a small sphere of it in water absorbs with its most prominent peak at 2.60 eV, where its cross-section for each volume is 30 μm² per μm³ and ε is −1.2 + 8.4i for the polarisation that absorbs most. The sphere's plasmon needs ε₁ near −3.5 and a small ε₂."]}, "run_times": {"this_property": ["r²SCAN single point with independent-particle optics (8 atoms, 500 k-points, 131 bands, k·p interpolation between the k-points): 91 s on 4 vCPUs (AMD EPYC)."]}}